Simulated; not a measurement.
{"formula": "V2Pd9Bi", "space_group": "P4/mmm", "property": "magnetic ground state among collinear orders", "method": {"name": "r²SCAN", "program": "dft", "known_error": "On metals of V to Ni other than oxides and halides in our tests, it told rightly whether a magnet has a net moment or is an antiferromagnet in 82 of 96, made strong magnets' net moments 14% too large on average, and gave moments to 13 of 22 that have no magnetic order. Its competing phases and elements may have used any of our builds. Put on one zero, their energies agreed within 0.13 meV per atom in nine of ten, but about one magnetic run in fifty ended in another state."}, "notes": ["The moments are spins alone, and a site's is that within a sphere whose radius is about 0.4 of its atom's shortest bond.", "The values with spin–orbit coupling rest on a further run, with no atom moved and the spins started along c. All the others leave it out.", "Plain r²SCAN's moments in the antiferromagnetic metals that we tested were about right where the measured ones are large, but 1 to 2 μB too high where those are about 2 μB or less. Plain r²SCAN also gives moments, small or large, to many metals that have no magnetic order."], "caution": "Some of these results are doubtful; see the notes after them.", "values": {"magnetic_order": "antiferromagnetic", "kind_of_order_is_decided_in_this_method": true, "net_moment_μB_per_formula_unit": 0.0, "site_moments_μB": {"V": [1.93, -1.93]}, "with_spin_orbit": {"sizes_of_spin_moments_μB": {"V": 1.94}}, "without_it_on_the_same_k_points": {"sizes_of_spin_moments_μB": {"V": 1.97}}, "list_of_orders": [{"order": "the ground state's order (spins opposed in all of the V–V pairs at 3.80 Å, all at 3.96 Å and none at 8.07 Å)", "energy_meV_per_magnetic_atom": -22}, {"order": "spins opposed in all of the V–V pairs at 3.80 Å, all at 3.96 Å and all at 8.07 Å", "energy_meV_per_magnetic_atom": -13.0}, {"order": "parallel spins", "energy_meV_per_magnetic_atom": 0}, {"order": "spins opposed in all of the V–V pairs at 3.80 Å, none at 3.96 Å and none at 8.07 Å", "energy_meV_per_magnetic_atom": 2.4}]}, "structure": {"cell": {"a": 3.961, "c": 11.866}, "sites": [["V", "2g", 0, 0, 0.3401], ["Pd", "1c", 0.5, 0.5, 0], ["Pd", "2e", 0, 0.5, 0.5], ["Pd", "2h", 0.5, 0.5, 0.3395], ["Pd", "4i", 0, 0.5, 0.1809], ["Bi", "1a", 0, 0, 0]], "relaxed_in": "r²SCAN", "starting_structure": "a calculated one from the Alexandria database"}, "ground_state": {"method": "r²SCAN", "program": "dft", "energy_above_hull_meV_per_atom": 12}, "notes_on_the_results": {"notes": ["By their coarse meshes of k-points, the list's energies can be several meV off.", "Spins are opposed in all of the V–V pairs at 3.80 Å and in all at 3.96 Å.", "This is the lowest state found from 13 collinear starts. The list's distances and energies, per V, are from rougher runs with fewer k-points, on the structure relaxed from parallel spins. With the full k-points, and relaxed only where that promised a gain, this state lies 24 meV per V below parallel spins. Relaxing this order promised next to no gain, so its structure is the one to which the parallel start relaxed. The list leaves out further states, from +4.5 up."]}}